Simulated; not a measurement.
{"material": "amorphous SiO₂/largely crystalline HfO₂ with an oxide layer of Pa", "family": "dipole layers between amorphous silica and largely crystalline hafnia", "design": {"dopant": "Pa", "codopant": null, "share": 50}, "added_cations_1e14_per_cm2": {"Pa": 7.26}, "method": "Learned potentials made this structure. NEP89 quenched the two films, and PET-MAD relaxed them, and then, with every mass set to 25 u, melted the middle of the stack at 5000 K, held it at 3200 K for 4.5 ps, cooled it to 1400 K in 9 ps and then to 100 K, and relaxed it. r²SCAN at 500 eV (PAW, Γ point, dipole correction) then relaxed it for up to 12 steps, towards 0.12 eV/Å. Atoms tagged 0 stayed where the potentials put them, and those tagged 2 moved as one body. The undoped stacks' and crystalline oxides' values were calculated beforehand in the DFT code, with the same PAW files. A threshold shift is the vacuum step of a blank, which is the same stack with a layer of HfO₂, less this stack's.", "check_against_measurements": "This method missed its check: for six elements, differences between mean shifts were 0.32 V off, where 0.25 was allowed and predicting no change gives 0.44. That supports a large change's direction, and not its size. The other quantities are unchecked. No measured shift was compared for Pa.", "limits": "There is no silicon channel, gate metal or fixed charge, and the layer was put at the interface by hand. The potentials have no explicit long-range electrostatics. PET-MAD's energies favour large dipoles more than r²SCAN's do, so it probably exaggerates differences between layers. The slab's free faces can set its gap. The melt's height is fixed by an assumed volume for each oxide, which the added thickness mostly repeats.", "note": "This is one small glass. Its step scatters from glass to glass by 0.6 to 1.2 V, depending on the layer, so only the mean of many is a prediction. A state's shares are as the DFT code divides it among the atoms, and another division would give other shares.", "zero_of_the_shifts": "The blank only adds HfO₂ to HfO₂, which should shift nothing, yet its vacuum step lies 0.26 ± 0.05 V from that of the stack with no layer, for an unknown cause. So the zero of these shifts is unsure by about that much, and those from the blank were mostly more negative than the measured ones.", "threshold_shift_of_all_cells_V": {"mean": -0.263, "standard_error": 0.056, "cells": 127, "mean_from_the_stack_with_no_layer": 0.001}, "r2SCAN": {"vacuum_step_hafnia_less_silica_eV": -1.439, "slab_gap_eV": 2.479, "highest_filled_state_shares": {"O": 0.95, "Si": 0.0, "Hf": 0.05, "Pa": 0.0}, "lowest_empty_state_shares": {"O": 0.13, "Si": 0.0, "Hf": 0.0, "Pa": 0.86}, "threshold_shift_V": 0.349, "largest_force_left_eV_per_angstrom": 0.703, "dopants": {"Pa": {"effective_coordination_number": 5.7, "oxygen_bond_angstrom": 2.193, "share_of_its_oxygens_on_Si": 0.31, "share_of_its_oxygens_on_Hf": 0.47}}, "Si_O_Si_bridges": 42, "oxygens_on_one_Si": 12, "O_O_bonds": 0}, "structure_from_the_learned_potentials": {"cell_angstrom": [10.5, 10.5, 30.0], "elements": "O O O Si O O Si Si O O O O O O Si O O Si Si O O O Si O O Si Si Si Si O O O Si Si O O O O O O O O O Si O Si O O O O O O Si Si Si O Si O Si O Si O O Si O Si Si O O O O O O O Hf Hf O O O Hf O O O Hf O Hf Hf O O O O Hf O Hf O O Hf O Hf O Hf O O Hf O Hf O O O O O O Hf O O O O Hf Hf Hf O O O O O Hf O Hf O O O Hf Hf Hf O O Hf O Hf O O O O O Pa O O Pa Pa O O O Pa O O O O O Pa O O O O O Pa Pa O O O Pa O O", "tags": "0101010001001100011110011111000000101000011100110011001110000000111100112121111221111222211111112111122221221222211122112221111212112112212211211111111111111111111111111111", "positions_angstrom": [[1.491, 1.993, 8.903], [3.75, 2.035, 10.267], [9.067, 2.102, 5.398], [6.322, 7.267, 11.069], [9.126, 8.83, 7.555], [1.591, 5.478, 12.684], [10.117, 4.784, 8.279], [3.852, 3.66, 6.566], [1.049, 8.034, 7.622], [5.386, 8.257, 10.141], [8.272, 7.332, 5.555], [5.706, 0.946, 8.124], [7.147, 2.074, 10.009], [0.406, 10.088, 9.179], [5.2, 6.271, 7.181], [8.322, 10.027, 5.36], [3.523, 3.583, 8.127], [0.607, 1.026, 9.919], [2.415, 4.25, 12.008], [6.428, 4.442, 13.559], [9.162, 3.881, 16.292], [2.605, 4.09, 5.654], [10.39, 8.672, 8.558], [10.244, 0.728, 18.998], [7.682, 6.728, 10.375], [8.252, 1.182, 10.862], [5.35, 8.865, 13.121], [9.284, 6.482, 10.494], [1.323, 4.971, 6.029], [8.034, 4.657, 5.751], [4.728, 7.453, 6.175], [4.507, 6.543, 8.628], [7.152, 0.854, 8.876], [3.943, 8.838, 6.471], [2.81, 7.666, 10.428], [4.949, 4.838, 6.477], [9.854, 5.058, 9.855], [9.481, 3.463, 7.575], [6.614, 1.457, 5.679], [8.233, 0.871, 7.657], [0.058, 4.29, 5.289], [7.761, 10.308, 10.008], [2.207, 4.124, 10.406], [3.997, 7.91, 9.326], [1.112, 4.947, 7.657], [1.286, 8.006, 6.009], [9.649, 1.692, 10.21], [1.198, 1.08, 11.42], [4.82, 10.1, 6.044], [6.773, 6.34, 7.442], [5.467, 6.015, 11.638], [10.054, 7.715, 9.807], [9.26, 3.594, 5.958], [5.319, 1.043, 6.534], [2.737, 2.949, 9.374], [0.045, 10.413, 16.551], [2.652, 8.474, 11.877], [9.29, 6.03, 7.64], [9.034, 8.709, 5.931], [0.013, 8.662, 5.281], [8.076, 6.075, 6.558], [2.578, 8.879, 5.621], [1.52, 6.485, 5.532], [8.101, 0.973, 6.034], [6.182, 3.904, 16.85], [5.116, 5.127, 12.962], [10.49, 5.562, 13.133], [9.646, 6.42, 12.067], [3.565, 8.89, 8.05], [4.25, 2.17, 6.138], [3.94, 8.154, 12.842], [6.626, 8.174, 12.385], [6.993, 5.336, 24.012], [5.717, 5.322, 18.961], [4.281, 5.573, 24.112], [9.469, 5.858, 16.539], [10.22, 6.552, 19.612], [6.553, 0.067, 20.521], [6.348, 8.105, 17.623], [4.398, 1.671, 24.152], [8.305, 0.222, 24.154], [5.475, 10.477, 12.819], [2.532, 0.51, 20.528], [8.408, 0.786, 19.88], [8.165, 5.798, 18.11], [7.062, 7.264, 23.326], [1.499, 3.529, 22.543], [5.359, 7.286, 24.545], [0.079, 3.454, 24.132], [5.974, 2.132, 14.749], [8.357, 9.432, 19.005], [6.332, 6.081, 17.175], [5.666, 8.813, 14.718], [6.319, 8.763, 19.606], [8.392, 1.358, 21.793], [2.126, 3.798, 20.584], [9.655, 9.044, 23.947], [2.313, 6.653, 20.909], [3.116, 2.201, 19.677], [10.369, 3.715, 18.85], [10.236, 9.254, 18.166], [8.121, 8.022, 24.719], [8.408, 6.146, 22.181], [9.271, 5.073, 23.706], [5.788, 1.92, 22.719], [6.194, 3.338, 18.953], [2.812, 2.08, 23.07], [4.991, 5.36, 22.297], [7.776, 2.137, 18.632], [2.427, 4.986, 23.549], [3.076, 10.463, 24.311], [8.58, 8.977, 22.237], [6.483, 3.842, 22.564], [3.29, 3.895, 15.829], [3.281, 9.236, 22.049], [3.418, 1.24, 14.242], [10.354, 6.733, 24.192], [4.27, 8.9, 23.782], [3.036, 8.815, 20.098], [7.344, 3.712, 15.192], [4.728, 3.621, 24.627], [5.589, 10.481, 24.272], [8.116, 3.26, 23.61], [4.709, 2.051, 18.324], [7.341, 4.042, 20.726], [4.104, 5.554, 20.255], [3.039, 5.332, 18.618], [9.482, 1.765, 23.489], [3.129, 0.026, 16.507], [0.303, 0.316, 24.099], [9.853, 4.063, 13.244], [8.468, 5.809, 20.183], [6.925, 0.08, 22.646], [1.14, 5.233, 19.231], [0.942, 5.524, 17.097], [2.974, 7.314, 24.008], [1.784, 0.184, 22.578], [7.583, 5.825, 15.594], [1.391, 6.791, 22.8], [5.896, 8.735, 22.379], [0.484, 1.779, 22.029], [0.178, 5.093, 22.106], [0.933, 8.76, 22.915], [0.822, 2.466, 15.407], [3.516, 1.294, 12.212], [3.08, 9.96, 11.369], [5.786, 0.254, 16.439], [10.488, 2.243, 17.314], [7.116, 0.343, 14.555], [4.42, 9.574, 18.803], [4.707, 3.42, 20.422], [1.463, 8.725, 18.933], [0.293, 8.846, 14.779], [8.552, 1.9, 14.952], [4.626, 7.508, 20.087], [4.013, 4.053, 12.333], [2.207, 7.949, 15.592], [8.371, 1.14, 12.454], [10.461, 2.003, 13.484], [4.411, 6.708, 16.689], [4.204, 5.845, 14.113], [0.806, 0.195, 13.915], [1.321, 8.323, 12.765], [10.489, 6.288, 14.592], [4.52, 9.003, 16.671], [4.021, 1.924, 16.214], [7.221, 7.233, 20.326], [9.878, 7.905, 16.644], [1.887, 2.962, 12.829], [2.696, 5.862, 15.65], [8.702, 9.486, 14.457], [2.122, 2.272, 17.957]]}, "structure_after_r2SCAN": {"cell_angstrom": [10.5, 10.5, 30.0], "elements": "O O O Si O O Si Si O O O O O O Si O O Si Si O O O Si O O Si Si Si Si O O O Si Si O O O O O O O O O Si O Si O O O O O O Si Si Si O Si O Si O Si O O Si O Si Si O O O O O O O Hf Hf O O O Hf O O O Hf O Hf Hf O O O O Hf O Hf O O Hf O Hf O Hf O O Hf O Hf O O O O O O Hf O O O O Hf Hf Hf O O O O O Hf O Hf O O O Hf Hf Hf O O Hf O Hf O O O O O Pa O O Pa Pa O O O Pa O O O O O Pa O O O O O Pa Pa O O O Pa O O", "tags": "0101010001001100011110011111000000101000011100110011001110000000111100112121111221111222211111112111122221221222211122112221111212112112212211211111111111111111111111111111", "positions_angstrom": [[1.491, 1.993, 8.903], [3.717, 2.131, 10.346], [9.067, 2.102, 5.398], [6.511, 7.43, 10.9], [9.126, 8.83, 7.555], [1.683, 5.542, 12.466], [10.117, 4.784, 8.279], [3.852, 3.66, 6.566], [1.049, 8.034, 7.622], [5.568, 8.377, 9.935], [8.272, 7.332, 5.555], [5.706, 0.946, 8.124], [7.155, 2.186, 9.892], [0.381, 10.105, 9.172], [5.2, 6.271, 7.181], [8.322, 10.027, 5.36], [3.523, 3.583, 8.127], [0.575, 1.05, 9.888], [2.58, 4.369, 11.834], [6.596, 4.806, 13.512], [9.701, 4.151, 16.297], [2.605, 4.09, 5.654], [10.39, 8.672, 8.558], [10.921, 1.044, 18.651], [7.82, 6.757, 10.263], [8.321, 1.408, 10.743], [5.751, 9.168, 12.931], [9.4, 6.488, 10.499], [1.323, 4.971, 6.029], [8.034, 4.657, 5.751], [4.728, 7.453, 6.175], [4.507, 6.543, 8.628], [7.152, 0.854, 8.876], [3.943, 8.838, 6.471], [3.064, 7.644, 10.481], [4.949, 4.838, 6.477], [9.909, 5.054, 9.865], [9.481, 3.463, 7.575], [6.614, 1.457, 5.679], [8.233, 0.871, 7.657], [0.058, 4.29, 5.289], [7.81, 10.433, 10.073], [2.22, 4.214, 10.275], [4.118, 7.949, 9.277], [1.112, 4.947, 7.657], [1.286, 8.006, 6.009], [9.671, 1.854, 9.997], [1.025, 1.076, 11.45], [4.82, 10.1, 6.044], [6.773, 6.34, 7.442], [5.597, 6.283, 11.555], [10.177, 7.721, 9.829], [9.26, 3.594, 5.958], [5.319, 1.043, 6.534], [2.73, 2.963, 9.36], [0.986, 10.414, 16.329], [2.967, 8.586, 11.797], [9.29, 6.03, 7.64], [9.034, 8.709, 5.931], [0.013, 8.662, 5.281], [8.076, 6.075, 6.558], [2.578, 8.879, 5.621], [1.52, 6.485, 5.532], [8.101, 0.973, 6.034], [6.916, 4.124, 16.55], [5.245, 5.345, 12.832], [10.696, 5.68, 13.115], [9.733, 6.469, 12.083], [3.565, 8.89, 8.05], [4.25, 2.17, 6.138], [4.288, 8.52, 12.798], [6.931, 8.427, 12.12], [7.784, 5.765, 23.727], [6.228, 5.61, 18.579], [5.072, 6.002, 23.827], [10.092, 6.191, 16.366], [10.905, 7.206, 19.233], [7.302, 0.445, 20.251], [7.007, 8.402, 17.399], [5.189, 2.1, 23.866], [9.096, 0.651, 23.869], [5.755, 10.768, 12.635], [3.319, 0.91, 20.259], [9.141, 1.1, 19.616], [8.747, 6.087, 17.916], [7.854, 7.693, 23.041], [2.29, 3.958, 22.258], [6.151, 7.715, 24.26], [0.87, 3.882, 23.846], [6.719, 2.435, 14.439], [9.067, 9.721, 18.778], [7.0, 6.391, 16.885], [6.268, 9.153, 14.478], [7.092, 9.066, 19.39], [9.202, 1.762, 21.494], [3.044, 4.373, 20.349], [10.447, 9.473, 23.662], [3.017, 7.087, 20.619], [3.884, 2.62, 19.47], [10.837, 4.395, 19.1], [10.974, 9.455, 18.026], [8.913, 8.451, 24.434], [9.199, 6.575, 21.896], [10.062, 5.502, 23.421], [6.579, 2.349, 22.434], [6.956, 3.705, 18.705], [3.603, 2.509, 22.785], [5.782, 5.789, 22.012], [8.607, 2.537, 18.408], [3.218, 5.415, 23.264], [3.867, 10.891, 24.026], [9.371, 9.406, 21.952], [7.274, 4.271, 22.279], [4.05, 4.252, 16.004], [4.062, 9.659, 21.785], [4.202, 2.197, 14.064], [11.146, 7.162, 23.907], [5.062, 9.329, 23.496], [3.821, 9.216, 19.86], [8.066, 4.069, 14.778], [5.52, 4.05, 24.341], [6.38, 10.91, 23.987], [8.907, 3.689, 23.325], [5.425, 2.418, 18.131], [8.06, 4.452, 20.42], [4.827, 5.914, 20.003], [3.61, 6.054, 18.261], [10.274, 2.194, 23.204], [4.023, 0.471, 16.137], [1.094, 0.745, 23.814], [9.948, 4.251, 13.481], [9.298, 6.134, 19.932], [7.716, 0.509, 22.361], [1.82, 5.811, 19.159], [1.422, 5.517, 17.032], [3.765, 7.743, 23.722], [2.576, 0.613, 22.293], [8.276, 6.114, 15.321], [2.182, 7.22, 22.515], [6.687, 9.164, 22.093], [1.289, 2.23, 21.725], [0.977, 5.541, 21.764], [1.724, 9.189, 22.63], [1.164, 2.6, 15.368], [3.636, 1.28, 12.257], [3.165, 10.062, 11.166], [6.617, 0.559, 16.146], [11.063, 2.966, 17.4], [7.723, 0.614, 14.274], [5.196, 9.938, 18.55], [5.5, 3.808, 20.208], [2.29, 9.085, 18.671], [1.103, 9.141, 14.698], [9.079, 2.15, 14.861], [5.358, 7.859, 19.88], [4.179, 4.293, 12.119], [2.906, 8.23, 15.644], [8.513, 1.494, 12.334], [10.898, 1.968, 13.536], [5.21, 7.068, 16.241], [4.262, 6.047, 13.928], [1.989, 0.465, 13.759], [1.692, 8.392, 12.751], [10.98, 6.522, 14.493], [5.19, 9.347, 16.476], [5.018, 2.38, 15.949], [7.916, 7.476, 20.038], [10.461, 8.165, 16.521], [2.064, 3.046, 12.648], [3.322, 6.125, 15.836], [9.776, 10.309, 14.06], [2.621, 2.866, 17.989]]}, "run_times": ["melt and quench of 2 cells with the learned potential PET-MAD, 64 runs (172 atoms): 2,159 to 5,336 s each on 4 vCPUs (AMD EPYC, Intel Xeon).", "r²SCAN relaxation, 128 runs (172 atoms): 265 to 5,356 s each on 16 vCPUs (AMD EPYC, Intel Xeon).", "HSE06 single point, 4 runs (172 atoms): 489 to 1,378 s each on 16 vCPUs (AMD EPYC, Intel Xeon)."]}